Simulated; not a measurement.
{"material": "amorphous SiO₂/largely crystalline HfO₂ with an oxide layer of Hg", "family": "dipole layers between amorphous silica and largely crystalline hafnia", "design": {"dopant": "Hg", "codopant": null, "share": 50}, "added_cations_1e14_per_cm2": {"Hg": 7.26}, "method": "Learned potentials made this structure. NEP89 quenched the two films, and PET-MAD relaxed them, and then, with every mass set to 25 u, melted the middle of the stack at 5000 K, held it at 3200 K for 4.5 ps, cooled it to 1400 K in 9 ps and then to 100 K, and relaxed it. r²SCAN at 500 eV (PAW, Γ point, dipole correction) then relaxed it for up to 12 steps, towards 0.12 eV/Å. Atoms tagged 0 stayed where the potentials put them, and those tagged 2 moved as one body. The undoped stacks' and crystalline oxides' values were calculated beforehand in the DFT code, with the same PAW files. A threshold shift is the vacuum step of a blank, which is the same stack with a layer of HfO₂, less this stack's.", "check_against_measurements": "This method missed its check: for six elements, differences between mean shifts were 0.32 V off, where 0.25 was allowed and predicting no change gives 0.44. That supports a large change's direction, and not its size. The other quantities are unchecked. No measured shift was compared for Hg.", "limits": "There is no silicon channel, gate metal or fixed charge, and the layer was put at the interface by hand. The potentials have no explicit long-range electrostatics. PET-MAD's energies favour large dipoles more than r²SCAN's do, so it probably exaggerates differences between layers. The slab's free faces can set its gap. The melt's height is fixed by an assumed volume for each oxide, which the added thickness mostly repeats.", "note": "This is one small glass. Its step scatters from glass to glass by 0.6 to 1.2 V, depending on the layer, so only the mean of many is a prediction. A state's shares are as the DFT code divides it among the atoms, and another division would give other shares.", "zero_of_the_shifts": "The blank only adds HfO₂ to HfO₂, which should shift nothing, yet its vacuum step lies 0.26 ± 0.05 V from that of the stack with no layer, for an unknown cause. So the zero of these shifts is unsure by about that much, and those from the blank were mostly more negative than the measured ones.", "r2SCAN": {"vacuum_step_hafnia_less_silica_eV": -0.573, "slab_gap_eV": 2.055, "highest_filled_state_shares": {"O": 0.94, "Si": 0.0, "Hf": 0.03, "Hg": 0.03}, "lowest_empty_state_shares": {"O": 0.48, "Si": 0.03, "Hf": 0.04, "Hg": 0.45}, "threshold_shift_V": -1.067, "largest_force_left_eV_per_angstrom": 0.279, "dopants": {"Hg": {"effective_coordination_number": 2.64, "oxygen_bond_angstrom": 2.104, "share_of_its_oxygens_on_Si": 0.44, "share_of_its_oxygens_on_Hf": 0.56}}, "Si_O_Si_bridges": 43, "oxygens_on_one_Si": 9, "O_O_bonds": 0}, "HSE06_on_that_structure": {"vacuum_step_hafnia_less_silica_eV": -0.636, "slab_gap_eV": 3.151}, "structure_from_the_learned_potentials": {"cell_angstrom": [10.5, 10.5, 29.0], "elements": "O O Si O Si O Si O O O O Si O Si O O Si O O O O O O Si O O O O Si O O O Si Si Si O O Si O O Si O Si O O Si Si O O Si O Si Si O Si Si O O O O O O O O O O O Si O O Si Si O O Hf Hf O O O Hf Hf O O O O Hf Hf O Hf O Hf Hf O O O O O O O Hf Hf O O O O O O O O O Hf Hf O O O Hf Hf O O Hf O Hf O O O O Hf O Hf Hf O Hf Hf O O O O O Hf O Hf O O O O Hg Hg O Hg O O O O Hg O Hg Hg Hg O Hg", "tags": "0000110011101101010100000011000010000101101100111010111101000110010010101112212211121221222121112122111121111221121212222122211122211222121212211111111111111111", "positions_angstrom": [[2.664, 7.051, 7.52], [5.564, 3.476, 7.991], [6.219, 0.589, 7.021], [2.446, 10.055, 8.931], [4.136, 4.333, 11.778], [8.743, 10.092, 12.058], [6.163, 3.412, 6.49], [1.375, 8.033, 5.487], [7.296, 2.939, 16.55], [6.634, 6.56, 10.027], [10.487, 7.302, 12.386], [8.824, 4.387, 7.309], [4.981, 5.714, 11.878], [7.819, 0.032, 13.351], [7.292, 1.156, 8.133], [0.587, 5.622, 10.358], [5.41, 6.345, 5.997], [4.042, 7.1, 9.86], [6.736, 7.254, 5.688], [0.167, 10.408, 10.2], [0.376, 8.959, 7.738], [8.032, 5.595, 7.988], [9.531, 3.603, 8.549], [0.558, 3.048, 8.571], [3.46, 4.846, 8.569], [6.916, 9.828, 6.286], [4.406, 3.473, 13.131], [8.777, 1.582, 10.311], [0.179, 8.973, 6.14], [4.008, 6.889, 5.303], [3.392, 2.081, 8.591], [5.607, 4.732, 5.673], [1.092, 4.338, 11.142], [7.649, 8.38, 6.479], [3.836, 6.4, 8.447], [9.908, 4.815, 6.168], [5.872, 1.86, 6.024], [9.726, 0.647, 11.277], [5.21, 6.528, 7.596], [1.13, 8.081, 10.08], [0.181, 2.837, 13.413], [7.77, 8.082, 8.089], [5.309, 6.934, 10.866], [9.124, 7.166, 10.052], [9.162, 8.438, 5.841], [3.307, 0.58, 7.969], [7.903, 6.816, 9.07], [10.495, 1.464, 12.468], [7.886, 1.651, 13.464], [0.934, 4.253, 6.062], [4.571, 3.531, 10.439], [4.21, 3.451, 8.855], [7.308, 1.334, 9.729], [6.287, 10.096, 13.268], [0.996, 9.404, 9.192], [5.023, 9.126, 12.955], [0.987, 2.714, 5.441], [6.104, 1.253, 10.659], [1.383, 4.032, 7.592], [1.86, 5.415, 5.429], [4.829, 0.07, 7.717], [1.117, 3.081, 10.083], [9.809, 3.16, 14.725], [2.594, 0.757, 6.514], [7.766, 3.491, 6.509], [1.78, 2.794, 13.856], [0.278, 0.039, 5.633], [2.464, 6.873, 5.9], [5.475, 8.322, 11.624], [0.528, 1.597, 7.822], [0.066, 7.095, 10.795], [1.073, 1.298, 6.293], [5.092, 3.182, 20.04], [7.968, 2.796, 19.455], [9.246, 4.662, 19.513], [2.553, 8.319, 23.276], [1.082, 8.322, 21.883], [2.121, 9.012, 18.267], [9.053, 8.33, 21.676], [2.554, 1.317, 23.276], [6.098, 9.895, 18.32], [10.205, 9.992, 20.068], [0.693, 9.865, 15.364], [1.407, 10.07, 23.697], [2.451, 4.568, 17.652], [2.554, 4.815, 23.274], [10.47, 3.068, 22.161], [2.597, 3.21, 19.765], [7.807, 4.821, 23.26], [3.852, 6.568, 23.646], [5.216, 6.57, 22.17], [3.858, 1.511, 19.627], [3.85, 10.068, 23.651], [1.929, 2.096, 16.499], [3.339, 10.152, 15.986], [7.158, 8.123, 19.024], [9.053, 1.32, 21.678], [7.461, 5.134, 18.844], [1.085, 4.818, 21.877], [5.214, 10.069, 22.173], [3.606, 4.906, 19.428], [8.506, 9.96, 14.722], [5.08, 4.802, 17.91], [3.673, 9.969, 12.697], [3.799, 8.323, 21.69], [5.997, 9.336, 16.473], [2.686, 6.899, 15.799], [10.181, 4.347, 17.788], [5.377, 1.377, 18.201], [6.329, 8.321, 21.877], [5.218, 3.068, 22.17], [1.268, 2.98, 18.185], [10.442, 2.995, 20.021], [6.331, 1.318, 21.884], [5.014, 6.51, 20.021], [10.472, 6.57, 22.159], [3.331, 8.146, 19.554], [9.104, 6.573, 23.628], [6.661, 10.067, 23.695], [7.806, 8.321, 23.262], [9.057, 4.822, 21.675], [4.115, 8.408, 15.961], [1.406, 3.07, 23.697], [9.102, 10.072, 23.639], [3.803, 1.316, 21.69], [2.187, 1.03, 18.782], [9.141, 8.366, 19.416], [9.723, 7.999, 17.583], [7.808, 1.318, 23.266], [10.468, 10.072, 22.163], [3.851, 3.065, 23.646], [6.398, 3.222, 18.3], [9.278, 1.249, 19.506], [6.331, 4.821, 21.876], [6.662, 3.073, 23.691], [1.409, 6.567, 23.692], [10.287, 1.31, 17.76], [9.102, 3.071, 23.631], [1.657, 0.124, 16.953], [3.803, 4.816, 21.69], [6.18, 6.515, 18.231], [1.085, 1.321, 21.881], [6.663, 6.571, 23.69], [4.704, 10.002, 19.923], [9.902, 6.563, 19.998], [8.828, 1.389, 16.006], [0.961, 7.234, 16.843], [7.259, 6.403, 16.392], [8.649, 4.716, 15.94], [4.6, 7.913, 17.95], [0.048, 4.046, 12.338], [4.861, 8.086, 14.172], [2.555, 4.625, 11.74], [7.958, 8.185, 15.642], [7.935, 10.494, 18.724], [0.425, 8.658, 13.807], [2.855, 1.102, 13.471], [2.486, 4.257, 15.518], [2.387, 6.468, 19.667], [6.159, 2.566, 13.227]]}, "structure_after_r2SCAN": {"cell_angstrom": [10.5, 10.5, 29.0], "elements": "O O Si O Si O Si O O O O Si O Si O O Si O O O O O O Si O O O O Si O O O Si Si Si O O Si O O Si O Si O O Si Si O O Si O Si Si O Si Si O O O O O O O O O O O Si O O Si Si O O Hf Hf O O O Hf Hf O O O O Hf Hf O Hf O Hf Hf O O O O O O O Hf Hf O O O O O O O O O Hf Hf O O O Hf Hf O O Hf O Hf O O O O Hf O Hf Hf O Hf Hf O O O O O Hf O Hf O O O O Hg Hg O Hg O O O O Hg O Hg Hg Hg O Hg", "tags": "0000110011101101010100000011000010000101101100111010111101000110010010101112212211121221222121112122111121111221121212222122211122211222121212211111111111111111", "positions_angstrom": [[2.664, 7.051, 7.52], [5.564, 3.476, 7.991], [6.219, 0.589, 7.021], [2.446, 10.055, 8.931], [4.191, 4.213, 11.807], [8.531, 9.905, 11.784], [6.163, 3.412, 6.49], [1.375, 8.033, 5.487], [7.698, 2.018, 16.364], [6.673, 6.402, 9.968], [10.553, 7.235, 12.326], [8.824, 4.387, 7.309], [5.026, 5.595, 11.85], [7.643, -0.356, 13.168], [7.292, 1.156, 8.133], [0.6, 5.481, 10.44], [5.41, 6.345, 5.997], [4.074, 7.057, 9.875], [6.736, 7.254, 5.688], [0.109, 10.241, 10.15], [0.376, 8.959, 7.738], [8.032, 5.595, 7.988], [9.531, 3.603, 8.549], [0.558, 3.048, 8.571], [3.46, 4.846, 8.569], [6.916, 9.828, 6.286], [4.531, 3.363, 13.152], [8.795, 1.532, 10.285], [0.179, 8.973, 6.14], [4.008, 6.889, 5.303], [3.392, 2.081, 8.591], [5.607, 4.732, 5.673], [1.144, 4.193, 11.2], [7.649, 8.38, 6.479], [3.836, 6.4, 8.447], [9.908, 4.815, 6.168], [5.872, 1.86, 6.024], [9.636, 0.457, 11.2], [5.21, 6.528, 7.596], [1.192, 7.947, 9.993], [0.344, 2.451, 13.35], [7.77, 8.082, 8.089], [5.374, 6.789, 10.823], [9.18, 7.096, 10.008], [9.162, 8.438, 5.841], [3.307, 0.58, 7.969], [7.929, 6.801, 9.056], [10.474, 1.134, 12.417], [7.875, 1.225, 13.482], [0.934, 4.253, 6.062], [4.58, 3.462, 10.431], [4.21, 3.451, 8.855], [7.311, 1.316, 9.73], [6.042, 9.971, 13.204], [1.029, 9.322, 9.179], [4.985, 8.766, 12.901], [0.987, 2.714, 5.441], [6.113, 1.231, 10.664], [1.383, 4.032, 7.592], [1.86, 5.415, 5.429], [4.829, 0.07, 7.717], [1.15, 3.007, 10.067], [10.068, 2.636, 14.736], [2.594, 0.757, 6.514], [7.766, 3.491, 6.509], [1.945, 2.301, 13.694], [0.278, 0.039, 5.633], [2.464, 6.873, 5.9], [5.694, 8.141, 11.582], [0.528, 1.597, 7.822], [0.121, 6.993, 10.75], [1.073, 1.298, 6.293], [5.489, 2.26, 19.841], [8.364, 1.875, 19.284], [9.637, 3.719, 19.306], [2.955, 7.36, 23.066], [1.485, 7.363, 21.672], [2.888, 8.115, 17.68], [9.456, 7.371, 21.465], [2.957, 0.358, 23.065], [6.506, 8.986, 18.114], [10.622, 9.032, 19.837], [0.364, 9.788, 15.358], [1.81, 9.111, 23.486], [2.855, 3.729, 17.498], [2.956, 3.856, 23.063], [10.873, 2.109, 21.95], [3.003, 2.278, 19.565], [8.21, 3.861, 23.05], [4.254, 5.608, 23.436], [5.619, 5.61, 21.96], [4.258, 0.584, 19.428], [4.253, 9.109, 23.441], [2.417, 1.285, 16.348], [3.153, 9.272, 15.337], [7.59, 7.187, 18.736], [9.456, 0.36, 21.468], [7.911, 4.204, 18.488], [1.488, 3.858, 21.667], [5.617, 9.11, 21.962], [4.004, 3.976, 19.228], [8.327, 9.148, 14.259], [5.482, 3.848, 17.714], [3.544, 9.361, 12.501], [4.202, 7.364, 21.48], [6.039, 8.751, 16.253], [3.077, 5.938, 15.568], [10.623, 3.481, 17.639], [5.779, 0.456, 18.04], [6.731, 7.361, 21.666], [5.62, 2.109, 21.96], [1.64, 2.151, 18.02], [10.844, 2.063, 19.841], [6.734, 0.358, 21.673], [5.423, 5.606, 19.787], [10.875, 5.61, 21.948], [3.856, 7.22, 19.292], [9.506, 5.613, 23.418], [7.063, 9.108, 23.484], [8.208, 7.361, 23.052], [9.459, 3.862, 21.465], [4.188, 7.711, 15.884], [1.809, 2.11, 23.486], [9.505, 9.113, 23.428], [4.206, 0.357, 21.479], [2.598, 0.04, 18.614], [9.558, 7.412, 19.188], [10.184, 7.114, 17.362], [8.211, 0.359, 23.056], [10.871, 9.113, 21.953], [4.254, 2.106, 23.436], [6.811, 2.278, 18.111], [9.677, 0.312, 19.32], [6.734, 3.861, 21.666], [7.064, 2.114, 23.481], [1.812, 5.607, 23.481], [10.756, 0.505, 17.652], [9.504, 2.112, 23.421], [1.931, -0.601, 16.79], [4.205, 3.856, 21.479], [6.572, 5.566, 18.01], [1.487, 0.361, 21.671], [7.065, 5.612, 23.479], [5.144, 9.05, 19.721], [10.296, 5.622, 19.787], [9.116, 0.56, 15.839], [1.336, 6.295, 16.581], [7.467, 5.595, 16.046], [8.807, 4.049, 15.556], [5.111, 6.985, 17.69], [0.156, 3.76, 12.402], [4.985, 7.636, 14.04], [2.602, 4.487, 11.805], [7.713, 7.393, 15.085], [8.355, 9.59, 18.449], [0.288, 8.55, 13.797], [2.826, 0.518, 13.312], [2.959, 3.605, 15.34], [2.832, 5.617, 19.431], [6.188, 2.248, 13.252]]}, "run_times": ["melt and quench of 2 cells with the learned potential PET-MAD, 64 runs (160 atoms): 2,447 to 7,797 s each on 4 vCPUs (AMD EPYC, Intel Xeon).", "r²SCAN relaxation, 121 runs (160 atoms): 114 to 1,939 s each on 16 vCPUs (AMD EPYC, Intel Xeon).", "HSE06 single point, 3 runs (160 atoms): 553 to 1,151 s each on 16 vCPUs (AMD EPYC, Intel Xeon)."]}